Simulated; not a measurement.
{"series": "Ions by the loss of F from SbFₙ, in the gas", "what_changes": "the number of F ligands, n", "about": "These values are gathered from the members' own records, and the series may have further members that aren't given here. A pair of members is compared in the methods that have both. The methods disagree on it if two put it in opposite orders, each by more than any stated margin, and it's otherwise too close to tell if one is within that margin. Signs are counted likewise. A percentage is null where the mean size is within the margin. Agreement between methods doesn't show that they're right.", "quantities": [{"quantity": "the threshold at 0 K of dissociative attachment, with the electron on what is lost, in eV", "methods_and_checks": ["A threshold is the least energy that an electron has to bring for the parts at rest, with no barrier or resonance calculated, and a negative one means that the step gives out energy. Single points in PySCF, in a triple-zeta basis with diffuse functions (quadruple zeta for CCSD(T)), on ωB97X-D3(BJ) structures, with a shared spin–orbit shift and, unless the value is vertical, zero-point energy. A member may never have been made. Each ion has the lowest form that any start reached. Other isomers weren't searched for, and may lie lower. Thresholds of attachment aren't checked against measurements."], "members": [{"member": "e⁻ + SbF → Sb + F⁻", "ωB97M-V": 0.83, "PBE0-D3(BJ)": 0.85, "r²SCAN-D4": 0.92, "B2GP-PLYP-D3(BJ)": 0.76, "CCSD(T)": 0.73}, {"member": "e⁻ + SbF2 → SbF + F⁻", "ωB97M-V": 1.17, "PBE0-D3(BJ)": 1.18, "r²SCAN-D4": 1.25, "B2GP-PLYP-D3(BJ)": 1.12, "CCSD(T)": 1.16}, {"member": "e⁻ + SbF3 → SbF2 + F⁻", "ωB97M-V": 1.6, "PBE0-D3(BJ)": 1.6, "r²SCAN-D4": 1.69, "B2GP-PLYP-D3(BJ)": 1.58, "CCSD(T)": 1.71}, {"member": "e⁻ + SbF4 → SbF3 + F⁻", "ωB97M-V": -1.7, "PBE0-D3(BJ)": -1.56, "r²SCAN-D4": -1.4, "B2GP-PLYP-D3(BJ)": -1.74, "CCSD(T)": -1.64}, {"member": "e⁻ + SbF5 → SbF4 + F⁻", "note": "ωB97M-V is 0.38 eV from CCSD(T) for this value, so the main value is unsure.", "ωB97M-V": 0.8, "PBE0-D3(BJ)": 0.78, "r²SCAN-D4": 0.86, "B2GP-PLYP-D3(BJ)": 0.86, "CCSD(T)": 1.18}], "agreement": {"margin": 0.05, "all methods": {"on_each_member's_sign": {"agree": 5, "disagree": 0}, "on_each_pair's_order": {"agree": 8, "disagree": 1, "too_close_to_tell": 1}}, "PBE0-D3(BJ) against ωB97M-V": {"on_each_member's_sign": {"agree": 5, "disagree": 0}, "on_each_pair's_order": {"agree": 9, "disagree": 0, "too_close_to_tell": 1}, "mean_difference": 0.03, "mean_absolute_difference_as_percent_of_the_mean_size": 3.1, "mean_absolute_difference_in_changes_between_members_as_percent_of_their_mean_size": 4.9}, "r²SCAN-D4 against ωB97M-V": {"on_each_member's_sign": {"agree": 5, "disagree": 0}, "on_each_pair's_order": {"agree": 9, "disagree": 0, "too_close_to_tell": 1}, "mean_difference": 0.124, "mean_absolute_difference_as_percent_of_the_mean_size": 10.2, "mean_absolute_difference_in_changes_between_members_as_percent_of_their_mean_size": 7.0}, "B2GP-PLYP-D3(BJ) against ωB97M-V": {"on_each_member's_sign": {"agree": 5, "disagree": 0}, "on_each_pair's_order": {"agree": 9, "disagree": 0, "too_close_to_tell": 1}, "mean_difference": -0.024, "mean_absolute_difference_as_percent_of_the_mean_size": 3.9, "mean_absolute_difference_in_changes_between_members_as_percent_of_their_mean_size": 4.2}, "CCSD(T) against ωB97M-V": {"on_each_member's_sign": {"agree": 5, "disagree": 0}, "on_each_pair's_order": {"agree": 8, "disagree": 0, "too_close_to_tell": 2}, "mean_difference": 0.088, "mean_absolute_difference_as_percent_of_the_mean_size": 10.8, "mean_absolute_difference_in_changes_between_members_as_percent_of_their_mean_size": 15.5}}}, {"quantity": "the threshold at 0 K of dissociative ionisation, in eV", "methods_and_checks": ["A threshold is the least energy that an electron has to bring for the parts at rest, with no barrier or resonance calculated, and a negative one means that the step gives out energy. Single points in PySCF, in a triple-zeta basis with diffuse functions (quadruple zeta for CCSD(T)), on ωB97X-D3(BJ) structures, with a shared spin–orbit shift and, unless the value is vertical, zero-point energy. A member may never have been made. Each ion has the lowest form that any start reached. Other isomers weren't searched for, and may lie lower. The check that follows covers only the members that are marked as within it. On 16 measured thresholds of dissociative ionisation (of halomethanes, three hydrides and three carbonyls), ωB97M-V is off by a mean of 0.25 eV (2.1%), which passes the limit of 3% that was set beforehand, as do its trends."], "members": [{"member": "e⁻ + SbF → Sb⁺ + F + 2 e⁻", "note": "One determinant may give only part of the spin–orbit lowering of the free Sb⁺, so thresholds that produce it may be too high.", "ωB97M-V": 12.75, "PBE0-D3(BJ)": 12.81, "r²SCAN-D4": 13.08, "B2GP-PLYP-D3(BJ)": 12.73, "CCSD(T)": 12.78}, {"member": "e⁻ + SbF2 → SbF⁺ + F + 2 e⁻", "ωB97M-V": 13.07, "PBE0-D3(BJ)": 13.07, "r²SCAN-D4": 13.27, "B2GP-PLYP-D3(BJ)": 13.05, "CCSD(T)": 13.11}, {"member": "e⁻ + SbF3 → SbF2⁺ + F + 2 e⁻", "ωB97M-V": 13.59, "PBE0-D3(BJ)": 13.52, "r²SCAN-D4": 13.68, "B2GP-PLYP-D3(BJ)": 13.56, "CCSD(T)": 13.64}, {"member": "e⁻ + SbF4 → SbF3⁺ + F + 2 e⁻", "ωB97M-V": 13.63, "PBE0-D3(BJ)": 13.56, "r²SCAN-D4": 13.69, "B2GP-PLYP-D3(BJ)": 13.59, "CCSD(T)": 13.64}, {"member": "e⁻ + SbF5 → SbF4⁺ + F + 2 e⁻", "ωB97M-V": 14.1, "PBE0-D3(BJ)": 14.0, "r²SCAN-D4": 14.18, "B2GP-PLYP-D3(BJ)": 14.07, "CCSD(T)": 14.14}], "agreement": {"margin": 0.05, "all methods": {"on_each_member's_sign": {"agree": 5, "disagree": 0}, "on_each_pair's_order": {"agree": 9, "disagree": 0, "too_close_to_tell": 1}}, "PBE0-D3(BJ) against ωB97M-V": {"on_each_member's_sign": {"agree": 5, "disagree": 0}, "on_each_pair's_order": {"agree": 9, "disagree": 0, "too_close_to_tell": 1}, "mean_difference": -0.036, "mean_absolute_difference_as_percent_of_the_mean_size": 0.4, "mean_absolute_difference_in_changes_between_members_as_percent_of_their_mean_size": 12.0}, "r²SCAN-D4 against ωB97M-V": {"on_each_member's_sign": {"agree": 5, "disagree": 0}, "on_each_pair's_order": {"agree": 9, "disagree": 0, "too_close_to_tell": 1}, "mean_difference": 0.152, "mean_absolute_difference_as_percent_of_the_mean_size": 1.1, "mean_absolute_difference_in_changes_between_members_as_percent_of_their_mean_size": 20.2}, "B2GP-PLYP-D3(BJ) against ωB97M-V": {"on_each_member's_sign": {"agree": 5, "disagree": 0}, "on_each_pair's_order": {"agree": 9, "disagree": 0, "too_close_to_tell": 1}, "mean_difference": -0.028, "mean_absolute_difference_as_percent_of_the_mean_size": 0.2, "mean_absolute_difference_in_changes_between_members_as_percent_of_their_mean_size": 1.5}, "CCSD(T) against ωB97M-V": {"on_each_member's_sign": {"agree": 5, "disagree": 0}, "on_each_pair's_order": {"agree": 9, "disagree": 0, "too_close_to_tell": 1}, "mean_difference": 0.034, "mean_absolute_difference_as_percent_of_the_mean_size": 0.3, "mean_absolute_difference_in_changes_between_members_as_percent_of_their_mean_size": 2.8}}}, {"quantity": "the threshold at 0 K of dissociative attachment, with the electron on what remains, in eV", "methods_and_checks": ["A threshold is the least energy that an electron has to bring for the parts at rest, with no barrier or resonance calculated, and a negative one means that the step gives out energy. Single points in PySCF, in a triple-zeta basis with diffuse functions (quadruple zeta for CCSD(T)), on ωB97X-D3(BJ) structures, with a shared spin–orbit shift and, unless the value is vertical, zero-point energy. A member may never have been made. Each ion has the lowest form that any start reached. Other isomers weren't searched for, and may lie lower. Thresholds of attachment aren't checked against measurements."], "members": [{"member": "e⁻ + SbF → Sb⁻ + F", "ωB97M-V": 3.1, "PBE0-D3(BJ)": 3.02, "r²SCAN-D4": 3.13, "B2GP-PLYP-D3(BJ)": 3.15, "CCSD(T)": 3.1}, {"member": "e⁻ + SbF2 → SbF⁻ + F", "ωB97M-V": 3.19, "PBE0-D3(BJ)": 3.13, "r²SCAN-D4": 3.3, "B2GP-PLYP-D3(BJ)": 3.25, "CCSD(T)": 3.24}, {"member": "e⁻ + SbF3 → SbF2⁻ + F", "ωB97M-V": 3.52, "PBE0-D3(BJ)": 3.48, "r²SCAN-D4": 3.7, "B2GP-PLYP-D3(BJ)": 3.6, "CCSD(T)": 3.65}, {"member": "e⁻ + SbF4 → SbF3⁻ + F", "ωB97M-V": 0.61, "PBE0-D3(BJ)": 0.61, "r²SCAN-D4": 0.85, "B2GP-PLYP-D3(BJ)": 0.63, "CCSD(T)": 0.8}, {"member": "e⁻ + SbF5 → SbF4⁻ + F", "note": "ωB97M-V is 0.43 eV from CCSD(T) for this value, so the main value is unsure.", "ωB97M-V": -0.54, "PBE0-D3(BJ)": -0.53, "r²SCAN-D4": -0.32, "B2GP-PLYP-D3(BJ)": -0.45, "CCSD(T)": -0.11}], "agreement": {"margin": 0.05, "all methods": {"on_each_member's_sign": {"agree": 5, "disagree": 0}, "on_each_pair's_order": {"agree": 10, "disagree": 0}}, "PBE0-D3(BJ) against ωB97M-V": {"on_each_member's_sign": {"agree": 5, "disagree": 0}, "on_each_pair's_order": {"agree": 10, "disagree": 0}, "mean_difference": -0.034, "mean_absolute_difference_as_percent_of_the_mean_size": 1.7, "mean_absolute_difference_in_changes_between_members_as_percent_of_their_mean_size": 2.2}, "r²SCAN-D4 against ωB97M-V": {"on_each_member's_sign": {"agree": 5, "disagree": 0}, "on_each_pair's_order": {"agree": 10, "disagree": 0}, "mean_difference": 0.156, "mean_absolute_difference_as_percent_of_the_mean_size": 7.1, "mean_absolute_difference_in_changes_between_members_as_percent_of_their_mean_size": 5.0}, "B2GP-PLYP-D3(BJ) against ωB97M-V": {"on_each_member's_sign": {"agree": 5, "disagree": 0}, "on_each_pair's_order": {"agree": 10, "disagree": 0}, "mean_difference": 0.06, "mean_absolute_difference_as_percent_of_the_mean_size": 2.7, "mean_absolute_difference_in_changes_between_members_as_percent_of_their_mean_size": 1.6}, "CCSD(T) against ωB97M-V": {"on_each_member's_sign": {"agree": 5, "disagree": 0}, "on_each_pair's_order": {"agree": 10, "disagree": 0}, "mean_difference": 0.16, "mean_absolute_difference_as_percent_of_the_mean_size": 7.3, "mean_absolute_difference_in_changes_between_members_as_percent_of_their_mean_size": 9.3}}}]}